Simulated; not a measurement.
{"formula": "K2MnBr4Cl2", "space_group": "I4/mmm", "property": "refractive index and optical absorption", "method": {"name": "r²SCAN+U+rVV10 by independent particles, moved to HSE06's gap, without excitons, local fields, phonons or spin–orbit coupling", "program": "dft", "known_error": "We have no test on magnets, and in our tests on 54 other crystals with direct gaps over 1.2 eV, it missed the refractive index measured below the gap by 3% on average."}, "notes": ["HSE06 can hold up moments and open a false gap in a compound that is really a metal, as many with one d electron or a mixed valence are.", "The onsets share the error of HSE06's gap. In our tests on 44 magnetic insulators of 3d metals, HSE06 missed the measured gap, mostly an edge of absorption, by 0.7 eV on average, and was usually too wide.", "The remaining notes are on the crystal's structure and ground state.", "In our tests on five chlorides and bromides, the gap in r²SCAN with a U was up to 1.5 eV too narrow.", "r²SCAN+U+rVV10 can choose the wrong magnetic order, or give one to a crystal that really has none."], "caution": "Some of these results are doubtful; see the notes after them.", "structure": {"cell": {"a": 7.135, "c": 9.785}, "sites": [["K", "4d", 0, 0.5, 0.25], ["Mn", "2a", 0, 0, 0], ["Br", "8h", 0.2449, 0.2449, 0], ["Cl", "4e", 0, 0, 0.2331]], "relaxed_in": "r²SCAN+U+rVV10 (U = 1.7 eV on Mn)", "starting_structure": "a calculated one from the Alexandria database"}, "values": {"refractive_index_at_long_wavelengths": 2.24, "electronic_permittivity": 5.03, "refractive_index_at_589_nm": 3.06, "refractive_index_at_589_nm_by_polarisation": {"across c": 3.26, "along c": 2.71}, "birefringence_at_long_wavelengths": 0.263, "birefringence_at_589_nm": 0.868, "abbe_number": null, "onset_of_direct_absorption_at_1_per_μm_eV": 1.42, "onset_above_band_gap_eV": 0.32, "onset_of_direct_absorption_at_10_per_μm_eV": 1.91, "direct_absorption_at_589_nm_per_μm": 23, "efficiency_of_an_ideal_solar_cell_0.5_μm_thick_by_direct_absorption_percent": 23.6}, "ground_state": {"method": "r²SCAN+U+rVV10", "program": "dft", "energy_above_hull_meV_per_atom": 62, "magnetic_order": "antiferromagnetic"}, "notes_on_the_results": {"notes": ["Every transition is moved up by 0.73 eV, which makes the least direct gap 1.13 eV, as in HSE06. The band gap in HSE06 is 1.09 eV, and without phonons nothing is absorbed between the two.", "The transition across r²SCAN+U+rVV10's least direct gap is forbidden or nearly so: its Kane energy 2|p|²/m is under 0.01 eV. The first transition at that point whose mean Kane energy is 1 eV or more lies 2.66 eV higher.", "Some polarisation reaches 1 per μm at 1.36 eV, and at 1.85 eV all of them do, a spread of 0.49 eV. By axis, it is first reached at 1.38 eV across c and 1.85 eV along c.", "Up to 8 eV, the mean ε₂, smoothed by 0.1 eV, has peaks of 7.4 at 2.2 eV, 6.6 at 4.4 eV and 1.5 at 6.6 eV.", "Light of 589 nm lies above the direct gap, so the index there is the real part of a complex one, which we haven't tested and which can change fast with the wavelength. The mean index doesn't rise from 656 nm to 486, where it is 3.04 and 1.14, so it has no Abbe number.", "Sunlight (AM1.5G) offers 44.3 mA/cm² above the band gap of 1.09 eV, of which a film 500 nm thick on a mirror, with no reflection at its front, absorbs 32.3. With only the radiative loss of a perfect absorber with that gap, a film's efficiency would be 23.6%. That is as uncertain as the absorption near the edge.", "The shift exceeds the gap that it corrects, so the strength of the absorption near the edge is uncertain. Where that absorption is strong, the index is uncertain too, even at long wavelengths. In a magnet one shift for all transitions is crude, and those within an ion's own shell, which colour many such crystals, are missing.", "The order of its spins splits polarisations that the given structure makes alike, so the spread of the onsets is unsure, and the birefringence may owe something to that order."]}, "run_times": {"this_property": ["HSE06 single point with band energies (18 atoms, 16 k-points, bands at 3 k-points, spin-polarised): 34 s on 16 vCPUs (Intel Xeon).", "r²SCAN+U+rVV10 single point with independent-particle optics (18 atoms, 192 k-points, 96-point k-mesh for the optics, 174 bands, k·p interpolation between the k-points, spin-polarised): 2.0 min on 16 vCPUs (Intel Xeon).", "r²SCAN+U+rVV10 single point with independent-particle optics (18 atoms, 192 k-points, 1 k-point for the optics, 34 empty bands, spin-polarised): 72 s on 16 vCPUs (Intel Xeon).", "Together these used 60 vCPU-minutes."]}}